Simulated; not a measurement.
{"formula": "TiTe", "space_group": "Pnma", "property": "magnetic moments under pressure", "method": {"name": "r²SCAN, from cells of slightly less and more volume with the shape and atoms relaxed, at 0 K", "program": "dft", "known_error": "In our tests of r²SCAN on three strongly magnetic metals, the net moment's fall with pressure was within 12% of the measured one in two of them, but three times too small in YFe₂, and in 29 crystals whose d ln m/d ln V was 1 or more, another meta-GGA found no magnetic order in half, and typically differed by a factor of two in the rest."}, "notes": ["The values leave out spin–orbit coupling.", "The remaining notes are on the crystal's structure and ground state.", "r²SCAN can give a metal moments that are too large, or that the real one lacks, and can choose the wrong order."], "values": {"log_moment_slope_with_log_volume": 3.62, "hydrostatic_bulk_modulus_GPa": 49.7}, "structure": {"cell": {"a": 6.81, "b": 3.855, "c": 6.85}, "sites": [["Ti", "4c", 0.0069, 0.25, 0.2], ["Te", "4c", 0.2167, 0.25, 0.581]], "relaxed_in": "r²SCAN", "starting_structure": "a calculated one from the Open Quantum Materials Database"}, "ground_state": {"method": "r²SCAN", "program": "dft", "energy_above_hull_meV_per_atom": 42, "magnetic_order": "antiferromagnetic"}, "notes_on_the_results": {"notes": ["With 2% less and more volume (steps of 0.02 in ln V), and the shape and atoms relaxed, in the same magnetic order, the pressure changes by +1.05 and −0.94 GPa, which is a bulk modulus of 49.7 GPa. Each 1% of volume changes a by 0.13%, b by 0.44% and c by 0.42%.", "The integral of the spin density's size, which is 0.70 μB per atom, changes by −7.66% when squeezed and by +6.83% when stretched, so d ln m/d ln V is 3.62."]}, "run_times": {"this_property": ["r²SCAN relaxation in a fixed cell, 6 runs (8 atoms, 450 k-points, spin-polarised): from 27 s (2 steps) to 51 s (4 steps) on 16 vCPUs (AMD EPYC), summing to 3.8 min."]}}